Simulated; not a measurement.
{"formula": "Y2MgMnO6", "space_group": "C2/m", "property": "altermagnetism and spin splitting", "method": {"name": "r²SCAN+U (U = 1.7 eV on Mn)", "program": "dft", "known_error": "Its classing of a given order agreed with a second analysis for all 137 antiferromagnets in our tests, so it is as sure as the calculated order and structure."}, "notes": ["These values belong to the calculated collinear order, which may well not be the real one, and another order would have others.", "The remaining notes are on the crystal's structure and ground state.", "In our tests on oxides, the gap in r²SCAN with a U missed measured ones by 0.5 eV on average, and was about as often too wide as too narrow.", "r²SCAN+U can choose the wrong magnetic order, or give one to a crystal that really has none."], "values": {"is_altermagnet": false, "largest_spin_moment_within_a_sphere_μB": 2.57}, "structure": {"cell": {"a": 9.269, "b": 5.312, "c": 5.358, "beta": 124.35}, "sites": [["Y", "4i", 0.2486, 0, 0.7279], ["Mg", "2a", 0, 0, 0], ["Mn", "2d", 0, 0.5, 0.5], ["O", "4i", 0.2624, 0, 0.1562], ["O", "8j", 0.0608, 0.2553, 0.3206]], "relaxed_in": "r²SCAN+U (U = 1.7 eV on Mn)", "starting_structure": "a calculated one from the Alexandria database"}, "ground_state": {"method": "r²SCAN+U", "program": "dft", "energy_above_hull_meV_per_atom": 49, "magnetic_order": "antiferromagnetic"}, "notes_on_the_results": {"notes": ["In the calculated order, spins are opposed in all of the Mn–Mn pairs at 5.31 Å and in half at 5.34 Å. The real crystal's pattern can be another.", "It isn't an altermagnet, since a translation takes one spin's atoms to the other's, which makes the two spins' bands the same at every k-point. None of the orders that were searched is one.", "The remaining notes are on the crystal's structure and ground state.", "The crystal lies 49 meV per atom above another structure of this formula, one from Alexandria in space group P2_1/c."]}}